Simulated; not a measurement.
{"formula": "URe2", "space_group": "Cmcm", "property": "optical response and colour of a metal", "method": {"name": "r²SCAN", "program": "dft", "known_error": "In our tests on 21 metals, its reflectance near 633 nm missed the measured one by 4 percentage points in the median, but by 19 to 28 in copper, TiN and AuAl₂, and in an earlier test by 38 in VN."}, "notes": ["The spectrum is that of independent particles, without local fields or spin–orbit coupling. The free electrons' damping isn't calculated, but taken as 0.1 eV. The transitions between bands are smeared by 0.1 eV, and their lifetimes, which would smooth peaks and dips, are left out.", "A reflectance is a flat surface's at normal incidence, and the colour is that of its mirror reflection in daylight. They and ε are means over polarisations. The film is free-standing and has that mean ε, and the sunlight is AM1.5G. The sphere is far smaller than the wavelength, and a value for a range is a mean over photon energy.", "These are the figures of the magnetic order that is given, and can change much with that order. The plasma energy and colour can be far off if the moments are false. Correlation, which makes the electrons of a narrow f band heavier, is left out, so the real plasma energies are probably lower. r²SCAN misplaces the f levels of uranium, so the transitions from or to them are unreliable.", "The lowest plasmon is taken as the first energy at which ε₁ rises through zero with an ε₂ under 2, or under 5 if that zero is sharp. The strongest peak of energy loss can lie far higher. Over 8 eV ε₁ often grazes zero, so the plasmon can be many eV wide, and another zero could have counted. Its energy hasn't been tested against measurement.", "The remaining notes are on the crystal's structure and ground state.", "A partly filled 5f shell has several states in r²SCAN, and a calculation can end in one that is up to 0.1 eV per atom above the lowest, with another gap and another ranking of the magnetic orders. In our tests, r²SCAN's volumes for metals with moments on uranium ran from 4% too small to 7% too large.", "DFT can miss strong correlation in the 5f bands of uranium, so the real states at the Fermi level may be quite different.", "r²SCAN can give a metal moments that are too large, or that the real one lacks, and can choose the wrong order."], "caution": "The crystal's structure or ground state is in some doubt; see the notes after the results.", "structure": {"cell": {"a": 5.885, "b": 8.639, "c": 8.589}, "sites": [["U", "8f", 0, 0.334, 0.0682], ["Re", "4a", 0, 0, 0], ["Re", "4c", 0, 0.8225, 0.25], ["Re", "8g", 0.2527, 0.0807, 0.25]], "relaxed_in": "r²SCAN", "starting_structure": "a measured one from the Crystallography Open Database"}, "values": {"unscreened_plasma_energy_of_free_electrons_eV": 3.12, "least_unscreened_plasma_energy_over_polarisations_eV": 2.78, "polarisation_of_plasmon_and_onset": "along b", "lowest_plasmon_eV": 17.46, "interband_onset_eV": null, "reflectance_percent": {"450 nm": 61, "550 nm": 64, "633 nm": 64, "650 nm": 65}, "permittivity_at_633_nm": {"ε1": -2.5, "ε2": 38}, "interband_ε2": {"0.5 eV": 125, "0.75 eV": 94, "1 eV": 72, "1.25 eV": 58, "1.5 eV": 47, "2 eV": 37, "3 eV": 24, "5 eV": 15}, "plasmonic_quality_−ε1/ε2_at_633_nm": 0.07, "colour_CIELAB": {"L*": 84, "a*": 0, "b*": 2, "C*": 2}, "sunlight_absorbed_by_an_opaque_piece_percent": 33, "daylight_through_a_10_nm_film_percent": 11, "width_of_hyperbolic_range_eV": 0.0, "absorption_of_a_small_sphere_in_water_um2_per_um3": {"400 to 700 nm": 9.0, "700 to 1350 nm": 2.8}, "mean_interband_ε2_from_800_to_2500_nm": 76}, "ground_state": {"method": "r²SCAN", "program": "dft", "energy_above_hull_meV_per_atom": 0, "magnetic_order": "ferromagnetic"}, "notes_on_the_results": {"notes": ["The free electrons' plasma energy is 3.12 eV (2.8 along a, 3.3 along b and 3.2 along c). The plasmon is given for light polarised along b, where the crystal conducts best. That polarisation's ε₁ first rises through zero at 0.56 eV, but with an ε₂ of 114 that is too damped to count as a plasmon. The lowest zero that is sharp, or has little loss, is the plasmon at 17.46 eV.", "For light polarised along b, the ε₂ of the transitions between bands is already over 1 at 0.3 eV, the lowest energy that is looked at, so no onset is given. A clear window, in which it stays under 1 just above the plasmon, is looked for only where the plasmon lies under 5 eV.", "At 633 nm, depending on the polarisation, it reflects 63% along a, 66% along b and 64% along c, a contrast of 2 points by the unrounded values.", "The absorption of a small sphere of it in water has no strong, clear peak between 0.5 and 5 eV, but rises to 36 μm² per μm³ by 5 eV. The sphere's plasmon needs ε₁ near −3.5 and a small ε₂.", "From 0.68 eV to 1.81 eV, ε₁ is negative for one polarisation and positive for another, and that is the widest of several such stretches. But to count as hyperbolic it has to be larger in size than ε₂ in both, and no such range is 0.05 eV wide. Within that stretch it comes nearest at 0.88 eV, where ε is 2.3 + 77i along a, 11 + 80i along b and −16 + 95i along c.", "The remaining notes are on the crystal's structure and ground state.", "The ground state's moments on uranium are the spins alone, without the orbital moments that spin–orbit coupling brings. The real moments on uranium, and their order, may be quite different, and in many such metals they vanish."]}, "run_times": {"this_property": ["r²SCAN single point with independent-particle optics (12 atoms, 768 k-points, 152 empty bands, k·p interpolation between the k-points, spin-polarised): 3.3 h on 16 vCPUs (AMD EPYC)."]}}